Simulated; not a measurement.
{"formula": "Sc4AsPTe2", "space_group": "P2/m", "property": "optical response and colour of a metal", "method": {"name": "r²SCAN", "program": "dft", "known_error": "In our tests on 21 metals, its reflectance near 633 nm missed the measured one by 4 percentage points in the median, but by 19 to 28 in copper, TiN and AuAl₂, and in an earlier test by 38 in VN."}, "notes": ["The spectrum is that of independent particles, without local fields or spin–orbit coupling. The free electrons' damping isn't calculated, but taken as 0.1 eV. The transitions between bands are smeared by 0.1 eV, and their lifetimes, which would smooth peaks and dips, are left out.", "A reflectance is a flat surface's at normal incidence, and the colour is that of its mirror reflection in daylight. They and ε are means over polarisations. The film is free-standing and has that mean ε, and the sunlight is AM1.5G. The sphere is far smaller than the wavelength, and a value for a range is a mean over photon energy. The dip is the lowest clear local minimum from 390 to 750 nm, and its place is only rough.", "The lowest plasmon is taken as the first energy at which ε₁ rises through zero with an ε₂ under 2, or under 5 if that zero is sharp. The strongest peak of energy loss can lie far higher. Over 8 eV ε₁ often grazes zero, so the plasmon can be many eV wide, and another zero could have counted. Its energy hasn't been tested against measurement."], "values": {"unscreened_plasma_energy_of_free_electrons_eV": 3.57, "least_unscreened_plasma_energy_over_polarisations_eV": 2.3, "polarisation_of_plasmon_and_onset": "in the direction in which the crystal conducts best", "lowest_plasmon_eV": 17.13, "interband_onset_eV": null, "reflectance_percent": {"450 nm": 32, "550 nm": 33, "633 nm": 34, "650 nm": 34}, "permittivity_at_633_nm": {"ε1": 6.3, "ε2": 9.1}, "dip_in_reflectance": {"wavelength_nm": 470, "reflectance_percent": 31}, "interband_ε2": {"0.5 eV": 6.0, "0.75 eV": 3.3, "1 eV": 2.2, "1.25 eV": 4.2, "1.5 eV": 9.4, "2 eV": 8.7, "3 eV": 8.8, "5 eV": 9.1}, "colour_CIELAB": {"L*": 64, "a*": 1, "b*": 1, "C*": 1}, "sunlight_absorbed_by_an_opaque_piece_percent": 61, "daylight_through_a_10_nm_film_percent": 44, "width_of_hyperbolic_range_eV": 0.38, "absorption_of_a_small_sphere_in_water_um2_per_um3": {"400 to 700 nm": 12, "700 to 1350 nm": 9.4}, "mean_interband_ε2_from_800_to_2500_nm": 4.4}, "structure": {"cell": {"a": 6.835, "b": 3.939, "c": 7.038, "beta": 108.82}, "sites": [["Sc", "2m", 0.2703, 0, 0.7917], ["Sc", "2n", 0.2435, 0.5, 0.2111], ["As", "1a", 0, 0, 0], ["P", "1e", 0.5, 0.5, 0], ["Te", "1f", 0, 0.5, 0.5], ["Te", "1g", 0.5, 0, 0.5]], "relaxed_in": "r²SCAN", "starting_structure": "a calculated one from the Alexandria database"}, "ground_state": {"method": "r²SCAN", "program": "dft", "energy_above_hull_meV_per_atom": 38, "magnetic_order": "none"}, "notes_on_the_results": {"notes": ["The free electrons' plasma energy is 3.57 eV (4.1 along b, 4.0 along a and 2.3 perpendicular to the ab plane). The plasmon is given for light polarised in the direction in which the crystal conducts best. That polarisation's ε₁ first rises through zero at 1.15 eV, but with an ε₂ of 4.2 that is too damped to count as a plasmon. With such a loss a zero counts only if its width is under a fifth of its energy, and this one's width is 0.30 eV, which depends on the assumed damping. The lowest zero that is sharp, or has little loss, is the plasmon at 17.13 eV.", "Up to 8 eV, the mean ε₂ of the transitions between bands has local peaks of 10 at 1.7 eV, 12 at 4.0 eV and 7.4 at 6.8 eV. For light polarised in the direction in which the crystal conducts best, the ε₂ of the transitions between bands is already over 1 at 0.3 eV, the lowest energy that is looked at, so no onset is given. A clear window, in which it stays under 1 just above the plasmon, is looked for only where the plasmon lies under 5 eV.", "At 633 nm, by axis, ε is 5.8 + 7.2i along b, 5.9 + 7.4i at 5° from a and 7.3 + 13i nearly perpendicular to the ab plane. Depending on the polarisation, the reflectance runs from 30 to 40%, a contrast of 10 points.", "Between 0.5 and 5 eV, a small sphere of it in water absorbs with its most prominent peak at 1.05 eV, where its cross-section for each volume is 19 μm² per μm³ and ε is −3.4 + 3.7i for the polarisation that absorbs most. By 5 eV that cross-section has risen further, to 51. The sphere's plasmon needs ε₁ near −3.5 and a small ε₂.", "From 0.66 eV to 1.04 eV the crystal is hyperbolic: ε₁ is negative for one polarisation and positive for another, and in both larger in size than ε₂. The loss matters least at 0.76 eV, where ε is −20 + 7.7i along b and 6.9 + 2.2i perpendicular to the ab plane. Its lower end is set by the positive ε₁, and just beyond it ε is 2.8 + 3.0i perpendicular to the ab plane. Its upper end is set by the negative ε₁, and just beyond it ε is −3.4 + 3.7i along b."]}, "run_times": {"this_property": ["r²SCAN single point with independent-particle optics (8 atoms, 336 k-points, 168-point k-mesh for the optics, 120 bands, k·p interpolation between the k-points): 1.9 min on 4 vCPUs (AMD EPYC)."]}}